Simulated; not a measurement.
{"formula": "AcHgH2F8", "space_group": "P-1", "property": "Bader charges", "method": {"name": "r²SCAN, with Bader's analysis of the density", "program": "our DFT code", "known_error": "In our tests on over 100 crystals, our DFT code's and VASP's mean charges of an element differed by 0.01 e in the median, and by about 0.3 e at most, in perchlorates, where our DFT code's match a calculation with all the electrons."}, "notes": ["Sites are numbered by element in the order of the structure's list, and are given only where an element's atoms differ by 0.05 e or more.", "A Bader charge is not an oxidation state: in a salt it's usually smaller, and in an alloy it also counts how the atoms share the space.", "Our own script averages the atoms' charges, and gives any maximum of the density on a bond between two like atoms of a non-metal or metalloid to those atoms.", "The values leave out spin–orbit coupling.", "The remaining notes are on the crystal's structure and ground state.", "r²SCAN can choose the wrong magnetic order, or give one to a crystal that really has none."], "caution": "The crystal's structure or ground state is in some doubt; see the notes after the results.", "values": {"mean_charges_e": {"Hg": 1.64, "Ac": 2.53, "H": 0.76, "F": -0.71}, "charges_of_unlike_sites_e": {"F1": -0.66, "F2": -0.78, "F3": -0.57, "F4": -0.83}, "mean_basin_volumes_Å3": {"Hg": 16.5, "Ac": 20.9, "H": 0.8, "F": 14.1}}, "structure": {"cell": {"a": 4.28, "b": 4.429, "c": 8.828, "alpha": 91.41, "beta": 85.07, "gamma": 66.65}, "sites": [["Hg", "1a", 0, 0, 0], ["Ac", "1b", 0, 0, 0.5], ["H", "2i", 0.499, 0.5315, 0.7646], ["F", "2i", 0.1752, 0.7853, 0.7707], ["F", "2i", 0.2605, 0.6283, 0.2449], ["F", "2i", 0.2877, 0.2583, -0.049], ["F", "2i", 0.3352, 0.3248, 0.5267]], "relaxed_in": "r²SCAN", "starting_structure": "a calculated one from the Alexandria database"}, "ground_state": {"method": "r²SCAN", "program": "our DFT code", "energy_above_hull_meV_per_atom": 89, "magnetic_order": "antiferromagnetic"}, "notes_on_the_results": {"notes": ["The remaining notes are on the crystal's structure and ground state.", "The crystal's relaxation moved far from the starting structure.", "At its size, the gap in r²SCAN is typically 20 to 40% too narrow, by our tests, and can be under half the real one."]}, "run_times": {"this_property": ["Our DFT code, r²SCAN single point with Bader charges (24 atoms, 160 k-points, spin-polarised): 52 s on 16 vCPUs (Intel Xeon)."]}}